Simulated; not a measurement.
{"what": "The least recoil energy that knocks O off a surface, as in sputtering and in the ion step of plasma atomic layer etching", "surface": "bare Cu(111), then modified (added O: 6 in the cell, or 9.1 per nm²)", "kick": "It's given to the O atom, along the outward normal.", "series": "Other records change the material, its ending, the modifier, its coverage, the kicked atoms or the angle.", "method": "Born–Oppenheimer molecular dynamics in plane-wave PAW DFT, with r²SCAN in VASP, a cutoff of 400 eV and no dipole correction. It has a shifted 2×2 mesh, Gaussian smearing of 0.2 eV, whose free energy it follows, and the PAW files Cu and O.", "search": "The kicked atoms are given one common velocity, and the rest start still, at 0 K. Velocity Verlet moves them on VASP's forces, with no thermostat and a time step that keeps each move under about 0.1 Å. As bonds stretch, the electrons are solved again from spin-polarised starts, and a lower state is taken. A trial near the threshold then goes back to about where that state became the lower. The energy that it still gains is added to the outward motion of the kicked atoms and their ligands. A trial ends once the leading atom has turned back, or has come clear, with whatever it carries, by 2.5 Å more than the covalent radii's sum and at least 4 Å, or by 0.8 Å less once it's over the whole slab and pulled by under 0.2 eV/Å. One that does neither in 1.6 ps or 700 steps, or that nears the slab's next image, counts as not leaving. One that is clear counts as leaving if it has energy to spare. That is its kinetic energy along the normal, less the binding that remains and the numerical drift of the total energy, of which a hot molecule, or one with atoms that weren't kicked, is charged only its rise's share. The binding comes from the slab and the fragment calculated apart, each neutral and as it stands. Kicks are tried until one that takes it off and one that doesn't lie within 6%. That assumes that a stronger kick never does less, which can fail where the atom runs into others or can take them with it. Where that seemed likely, a weaker kick was tried too.", "limits": "This is one site and one direction, and counts only the first flight. What leaves is taken to be neutral, and the electrons stay in their lowest state that was found. Their total spin is free to change, which a real flight may be too quick for, and would then cost more. There are no vibrations, which would spread the threshold, and no spin–orbit coupling, which would lower it for a heavy open-shell atom. It isn't the ion energy at which sputtering begins, since an ion passes on only part of its energy, and that has to be turned outwards.", "check_against_measurements": "Three thresholds in r²SCAN were checked against electron-beam damage. A threshold's largest part is the energy to free an atom, which was checked by 24 elements' cohesive energies, without zero-point or spin–orbit terms. In r²SCAN those are a mean of 0.36 eV (6%) off, and the differences between elements 0.51 eV (25%), of which 94% have the right sign. The three thresholds meet the marks that were set beforehand, but those differences miss theirs, of 20%, so a comparison between elemental solids is rough. Its bonds to other elements weren't checked.", "slab": "Cu₆₀O₆, over 66 Å². The slab was cut from the bulk crystal, with 5 atomic layers. The lowest 2 are held at the bulk's places. The modified layer is the lowest, in r²SCAN+rVV10 in our DFT code, of those that learned potentials proposed after 8,594 trial structures. A plasma leaves a layer that is less ordered, and often thicker. Its lattice is r²SCAN+rVV10's, from our DFT code. Its free atoms were relaxed in r²SCAN in VASP, to a largest force of 0.04 eV/Å.", "threshold_in_r²SCAN": {"eV": 7.12, "between_eV": [7.039, 7.426], "found": "where the spare energy vanishes, by interpolation", "the_O_leaves_just_above_it_as": "O", "ratio_to_the_frozen_removal_energy": 1.19}, "the_kicked_atoms": {"about": "In r²SCAN, before the kick. Bonds are judged by distance, up to 1.25 times the covalent radii's sum, but none is counted between a compound's cations, and only one for an H on a non-metal. Bader's charges scatter by about 0.1 e between like atoms.", "kicked_mass_Da": 16.0, "depth_of_the_O_under_the_highest_atom_Å": 1.45, "bonds_to_the_rest_Å": {"O–Cu": [1.83, 1.85, 1.97, 2.22]}, "Bader_charges_e": {"the_kicked_O": -1.05, "mean_of_the_atoms_that_hold_it": {"Cu": 0.47}}}, "frozen_removal_energy": {"about": "The energy to take the kicked atoms far away with every atom frozen, theirs and the slab's, as single points on the r²SCAN structure. The slab and the free atoms are each neutral, and each the lowest that a few starting spins led to. The other methods start from r²SCAN's electronic states, and only rVV10 has long-range dispersion. Nothing relaxes, so it's more than a desorption energy.", "eV": {"r²SCAN": 5.97, "r²SCAN+rVV10": 6.08, "PBEsol": 6.43, "RPBE": 5.21}, "the_methods": "agree that it costs energy", "spread_eV": 1.22, "spread_%_of_r²SCAN's": 20.4, "moments_in_r²SCAN_μB": {"free O": 2, "the slab that is left": 0.01}}, "trials_in_r²SCAN": [{"kick_eV": 7.039, "outcome": "O comes clear, but would fall back", "after_fs": 117, "steps_calculated": 62, "highest_rise_Å": 4.59, "kinetic_energy_along_the_normal_eV": 0.21, "binding_that_remains_eV": 0.15, "spare_eV": -0.13, "gained_by_changes_of_spin_state_eV": 0.01, "drift_of_the_total_energy_%_of_the_kick": 2.7}, {"kick_eV": 7.426, "outcome": "O leaves", "after_fs": 87, "steps_calculated": 56, "highest_rise_Å": 4.54, "kinetic_energy_along_the_normal_eV": 0.87, "binding_that_remains_eV": 0.17, "spare_eV": 0.48, "gained_by_changes_of_spin_state_eV": 0.01, "drift_of_the_total_energy_%_of_the_kick": 2.9}, {"kick_eV": 8.657, "outcome": "O leaves", "after_fs": 61, "steps_calculated": 51, "highest_rise_Å": 4.31, "kinetic_energy_along_the_normal_eV": 2.45, "binding_that_remains_eV": 0.14, "spare_eV": 2.09, "gained_by_changes_of_spin_state_eV": 0.01, "drift_of_the_total_energy_%_of_the_kick": 2.5}], "the_slowest_flight_that_left": {"about": "In r²SCAN, after the kick of 7.426 eV. The rise, the kinetic energy and the pull are along the normal, for the centre of mass of the kicked atoms with any ligands that hung on them, less any that have broken away. Their moment is that within the PAW spheres, which hold only part of it.", "columns": ["fs", "rise_Å", "kinetic_energy_eV", "the_cell's_potential_energy_eV", "pull_back_eV_per_Å", "moment_μB"], "rows": [[5.8, 0.54, 6.59, 0.85, 2.53, 0.0], [12.15, 1.07, 5.13, 2.28, 2.93, 0.0], [18.14, 1.51, 4.06, 3.33, 2.02, 0.73], [26.28, 2.05, 3.05, 4.21, 1.82, 0.96], [35.59, 2.57, 2.23, 4.88, 1.36, 1.13], [46.14, 3.07, 1.6, 5.33, 1.06, 1.25], [57.93, 3.55, 1.21, 5.64, 0.56, 1.33], [70.76, 4.01, 0.98, 5.82, 0.33, 1.39], [86.72, 4.54, 0.87, 5.95, 0.07, 1.42]], "hardest_pull_eV_per_Å": 2.93, "at_a_rise_of_Å": 1.07, "as_O_comes_clear": {"angle_from_the_normal_deg": 33, "kinetic_energy_of_its_sideways_motion_eV": 0.36, "kinetic_energy_of_the_slab_eV": 0.47, "largest_move_of_an_atom_of_the_slab_Å": 0.4}}, "least_energy_of_a_particle_that_could_give_the_kick": {"about": "By the kinematics of one elastic head-on collision, from the r²SCAN threshold. They hold only for one direct hit from behind the atom, as by an electron that has crossed a thin foil, and aren't thresholds for a plasma's ions.", "an_ion_eV": {"He": 11.1, "Ne": 7.22, "Ar": 8.72, "Kr": 13.2, "Xe": 18.4}, "an_electron_keV": 49.5}, "tests_of_the_method": {"The frozen removal energy in r²SCAN on a shifted 4×4 mesh": {"eV": 5.99, "difference_eV": 0.02, "difference_%": 0.4}}, "structure": {"about": "In Å, with atoms counted from 0.", "cell": [[8.721, 0.0, 0.0], [-4.36, 7.553, 0.0], [0.0, 0.0, 24.8]], "symbols": ["Cu", "Cu", "Cu", "Cu", "Cu", "Cu", "Cu", "Cu", "Cu", "Cu", "Cu", "Cu", "Cu", "Cu", "Cu", "Cu", "Cu", "Cu", "Cu", "Cu", "Cu", "Cu", "Cu", "Cu", "Cu", "Cu", "Cu", "Cu", "Cu", "Cu", "Cu", "Cu", "Cu", "Cu", "Cu", "Cu", "Cu", "Cu", "Cu", "Cu", "Cu", "Cu", "Cu", "Cu", "Cu", "Cu", "Cu", "Cu", "Cu", "Cu", "Cu", "Cu", "Cu", "Cu", "Cu", "Cu", "Cu", "Cu", "Cu", "Cu", "O", "O", "O", "O", "O", "O"], "positions": [[-1.454, 2.518, 2.0], [-1.454, 5.035, 2.0], [-3.634, 6.294, 2.0], [0.727, 1.259, 2.0], [0.727, 3.776, 2.0], [2.907, 0.0, 2.0], [2.907, 2.518, 2.0], [2.907, 5.035, 2.0], [0.727, 6.294, 2.0], [5.087, 1.259, 2.0], [5.087, 3.776, 2.0], [7.267, 0.0, 2.0], [-0.727, 1.259, 4.056], [-0.727, 3.776, 4.056], [-2.907, 5.035, 4.056], [1.454, 0.0, 4.056], [1.454, 2.518, 4.056], [-0.727, 6.294, 4.056], [3.634, 1.259, 4.056], [3.634, 3.776, 4.056], [1.454, 5.035, 4.056], [5.814, 0.0, 4.056], [5.814, 2.518, 4.056], [3.634, 6.294, 4.056], [0.002, -0.003, 6.126], [0.001, 2.511, 6.197], [-2.195, 3.779, 6.183], [-2.171, 6.272, 6.146], [2.17, 1.257, 6.164], [-0.018, 5.008, 6.168], [4.351, -0.003, 6.127], [4.349, 2.506, 6.16], [2.168, 3.771, 6.183], [2.177, 6.282, 6.105], [6.539, 1.256, 6.112], [4.354, 5.025, 6.177], [-3.613, 6.208, 8.166], [0.679, 1.29, 8.306], [-1.453, 2.498, 8.215], [-1.447, 4.976, 8.29], [2.953, 0.004, 8.215], [0.755, 3.77, 8.357], [0.688, 6.28, 8.152], [5.097, 1.234, 8.238], [2.905, 2.52, 8.264], [2.897, 5.052, 8.272], [7.234, -0.033, 8.166], [5.056, 3.709, 8.298], [-3.279, 4.585, 10.721], [-0.669, 0.888, 12.226], [-2.053, 1.261, 10.199], [-6.406, 3.846, 10.32], [-0.776, 6.591, 10.542], [-0.414, 3.381, 10.656], [1.804, 6.297, 10.219], [4.386, 2.304, 10.321], [2.09, 1.419, 11.331], [4.126, 6.996, 10.251], [1.066, 7.755, 12.119], [3.216, 5.685, 12.165], [-1.483, 4.873, 10.308], [-2.863, 7.534, 9.556], [-0.536, 8.264, 11.379], [-1.78, -0.352, 12.978], [3.854, 4.09, 11.531], [0.482, 2.195, 11.727]], "held_atoms": [0, 1, 2, 3, 4, 5, 6, 7, 8, 9, 10, 11, 12, 13, 14, 15, 16, 17, 18, 19, 20, 21, 22, 23], "kicked_atoms": [64], "direction_of_the_kick": [0, 0, 1], "moves_of_over_0.2_Å_by_the_end_of_the_trial_at_7.426_eV": {"Cu 48": [-0.34, 0.0, -0.01], "Cu 51": [0.23, 0.05, 0.12], "Cu 59": [0.15, -0.27, 0.25], "O 60": [-0.18, -0.04, 0.08], "O 64": [-0.03, 1.14, 4.54]}}, "run_times": ["r²SCAN relaxation in VASP (66 atoms): 2,244 s on 32 vCPUs (AMD EPYC).", "single point in VASP (r²SCAN), 7 runs (65 to 66 atoms): 352 to 1,290 s each on 32 vCPUs (AMD EPYC, Intel Xeon).", "single points of a free atom or molecule in VASP, in several spin states (r²SCAN) (1 atoms): 37 s on 16 vCPUs (AMD EPYC).", "a leg of a r²SCAN trajectory in VASP, 15 runs (66 atoms): 2,782 to 10,322 s each on 32 vCPUs (AMD EPYC, Intel Xeon).", "single points in VASP (r²SCAN, r²SCAN+rVV10, PBEsol, RPBE), 2 runs (65 to 66 atoms): 355 to 641 s each on 32 vCPUs (AMD EPYC).", "single points of a free atom or molecule in VASP, in several spin states (r²SCAN, r²SCAN+rVV10, PBEsol, RPBE) (1 atoms): 45 s on 16 vCPUs (AMD EPYC).", "r²SCAN single point in VASP, with Bader's charges by critic2 (66 atoms): 312 s on 32 vCPUs (AMD EPYC)."]}